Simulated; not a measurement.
{"formula": "C2H5KN3O3PS2", "space_group": "P-1", "property": "large polarons", "method": {"name": "r²SCAN+rVV10, by Fröhlich's model and Feynman's solution of it, from the band masses, the Born charges and the vibrations at Γ, with the response to a field in r²SCAN", "program": "dft", "known_error": "In our tests on six simple semiconductors and halides, the electrons' coupling lay within 20% of the value that follows from measurements in five (listed by Devreese, arXiv:cond-mat/0004497) and was half of it in CuCl (whose measured phonon we took from memory), and holes, edges of d or f bands and compounds of Pb, Bi or Po weren't tested."}, "notes": ["Masses are in electron masses, at the polar phonons' energy from each band edge, and α is the Fröhlich coupling. The model leaves out short-range forces, which can trap a carrier whatever its α.", "Here k is in the reciprocal vectors of the cell that is given.", "The remaining notes are on the crystal's structure and ground state.", "The gap in r²SCAN+rVV10 is typically 20 to 30% too narrow, by our tests."], "structure": {"cell": {"a": 6.591, "b": 6.744, "c": 10.273, "alpha": 89.79, "beta": 75.93, "gamma": 81.79}, "sites": [["K", "2i", 0.1599, 0.3774, 0.2155], ["C", "2i", 0.2089, 0.9686, 0.6238], ["C", "2i", 0.3056, 0.2896, 0.53], ["P", "2i", 0.4112, 0.1792, 0.761], ["O", "2i", 0.114, 0.8267, 0.6131], ["O", "2i", 0.2965, 0.4063, 0.4378], ["O", "2i", 0.4178, 0.6853, 0.8929], ["N", "2i", 0.1831, 0.1377, 0.5499], ["N", "2i", 0.3446, 0.9666, 0.7042], ["N", "2i", 0.4332, 0.3008, 0.614], ["H", "2i", 0.078, 0.1402, 0.4902], ["H", "2i", 0.3385, 0.5715, 0.9058], ["H", "2i", 0.3536, 0.8457, 0.7658], ["H", "2i", 0.3883, 0.7512, 0.9817], ["H", "2i", 0.4664, 0.5924, 0.4065], ["S", "2i", 0.1665, 0.3106, 0.9014], ["S", "2i", 0.3103, 0.8688, 0.1988]], "relaxed_in": "r²SCAN+rVV10", "starting_structure": "a calculated one from the Materials Project"}, "values": {"electron_frohlich_coupling": 6.6, "electron_polaron_binding_meV": null, "electron_polaron_mass_m_e": null, "hole_frohlich_coupling": 7.7, "hole_polaron_binding_meV": null, "hole_polaron_mass_m_e": null, "mean_longitudinal_polar_phonon_meV": 48}, "ground_state": {"method": "r²SCAN+rVV10", "program": "dft", "energy_above_hull_meV_per_atom": 96, "magnetic_order": "none"}, "notes_on_the_results": {"notes": ["ε∞ is 2.88 and ε₀ is 4.75, and 1/ε∞ − 1/ε₀, as a mean over directions, is 0.137. The longitudinal polar modes that screen most lie between 11 and 215 meV. One mean stands for them only roughly.", "Electrons, at the zone-boundary point k = (0.5, 0, 0.5): the conductivity mass is 5.8, and α uses ⟨√m⟩² = 6.5. Summed over the polar modes, α is 6.60, and with a mean phonon of 49 meV the length √(ħ/2mω) is 3.4 Å. The polaron is bound by 371 meV, and its mass is 85. With the band's anisotropy, the coupling adds to the polaron's mass, to first order, as α = 8.17 would in a round band. By direction and band, the masses run from about 2.8 to 17 or more, so one mass stands for them only roughly. The polaron's binding and mass count as no value, since so strongly coupled a carrier may well trap itself and hop, which a large polaron's model doesn't describe.", "Holes, at the zone-boundary point k = (0, 0, 0.5): the conductivity mass is 9.1, and α uses ⟨√m⟩² = 8.4. Summed over the polar modes, α is 7.70, and with a mean phonon of 49 meV the length √(ħ/2mω) is 3.0 Å. The polaron is bound by 449 meV, and its mass is 320. With the band's anisotropy, the coupling adds to the polaron's mass, to first order, as α = 9.21 would in a round band. By direction and band, the masses run from about 3.3 to 23 or more, so one mass stands for them only roughly. The polaron's binding and mass count as no value, since so strongly coupled a carrier may well trap itself and hop, which a large polaron's model doesn't describe. Many carriers would lie further from the edge than the band was followed, so the conductivity mass and the polaron's mass are rough.", "Each band within 0.12 eV of an edge is calculated out to 0.4 Å⁻¹ from it, and interpolated smoothly between the calculated directions. The conductivity mass is from the carriers' mean squared speed in those bands, by Boltzmann's weights. Their kT is set to two fifths of the phonons' energy, so that a parabolic band's current would be carried at that energy.", "For the coupling and the range of masses, a band is taken as a parabola in each direction, which understates α and the polaron's mass where it flattens further out. Where it doesn't reach the phonons' energy, the parabola is fitted where it comes nearest to that, and is rough. In the coupling, a split-off band counts by its Boltzmann factor at 300 K, or is left out if it's over 0.04 eV away and flat in some direction. A polaron's mass is the conductivity mass times the factor that Feynman's whole solution gives for the ellipsoid that best fits its band."]}, "run_times": {"this_property": ["r²SCAN+rVV10 finite-difference Γ-point phonons with their ground state (34 atoms, 24 k-points): 11 min on 16 vCPUs (Intel Xeon).", "r²SCAN DFPT permittivity and Born charges with their ground state (34 atoms, 24 k-points, further k-points of its own for the field's response): 30 s on 16 vCPUs (Intel Xeon).", "r²SCAN+rVV10 single point with band energies, 2 runs (34 atoms, 24 k-points, bands at 189 k-points): 15 to 31 s each on 16 vCPUs.", "Together these used 3.3 vCPU-hours."]}}